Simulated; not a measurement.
{"formula": "CsHgIBr2", "space_group": "P2_1/m", "property": "refractive index and optical absorption", "method": {"name": "r²SCAN+rVV10 by independent particles, moved to HSE06's gap, without excitons, local fields, phonons or spin–orbit coupling", "program": "dft", "known_error": "In our tests on 54 crystals with direct gaps over 1.2 eV, it missed the refractive index measured below the gap by 3% on average, while Abbe numbers were about a quarter too high, and absorption near the edge was often only half the measured."}, "notes": ["If p, d or f levels of Hg and I form a band edge, spin–orbit coupling mixes them, which can shrink the spread between polarisations.", "The onsets share the error of HSE06's gap. In our tests on 150 semiconductors to which it gave 1 to 4 eV, HSE06 missed the measured gap by 0.3 eV on average, and was up to about 1 eV too narrow in ionic ones.", "The remaining notes are on the crystal's structure and ground state.", "The gap of a halide in r²SCAN+rVV10 is typically 25 to 35% too narrow, by our tests.", "With spin–orbit coupling a gap in r²SCAN+rVV10 is usually too narrow, so it needn't be nearer the real one than the gap without."], "caution": "Some of these results are doubtful; see the notes after them.", "values": {"refractive_index_at_long_wavelengths": 2.0, "electronic_permittivity": 4.01, "refractive_index_at_589_nm": 2.1, "refractive_index_at_589_nm_by_polarisation": {"along b": 1.88, "at 5° from c": 2.1, "nearly perpendicular to the bc plane": 2.29}, "birefringence_at_long_wavelengths": 0.332, "birefringence_at_589_nm": 0.412, "abbe_number": 13, "onset_of_direct_absorption_at_1_per_μm_eV": 3.21, "onset_above_band_gap_eV": 0.03, "onset_of_direct_absorption_at_10_per_μm_eV": 3.64, "direct_absorption_at_589_nm_per_μm": 0, "efficiency_of_an_ideal_solar_cell_0.5_μm_thick_by_direct_absorption_percent": 2.7}, "structure": {"cell": {"a": 7.879, "b": 6.153, "c": 7.676, "beta": 92.01}, "sites": [["Cs", "2e", 0.2204, 0.25, 0.2405], ["Hg", "2e", 0.4248, 0.25, 0.7529], ["I", "2e", 0.0862, 0.25, 0.733], ["Br", "2e", 0.6462, 0.25, 0.0161], ["Br", "2e", 0.643, 0.25, 0.5032]], "relaxed_in": "r²SCAN+rVV10", "starting_structure": "a calculated one from the Alexandria database"}, "ground_state": {"method": "r²SCAN+rVV10", "program": "dft", "energy_above_hull_meV_per_atom": 13, "magnetic_order": "none"}, "notes_on_the_results": {"notes": ["Every transition is moved up by 0.68 eV, which makes the least direct gap 3.17 eV, as in HSE06. That is also its band gap.", "The transition across r²SCAN+rVV10's least direct gap, at Γ, is allowed: its Kane energy 2|p|²/m is 1.80 eV, as a mean over polarisations.", "Some polarisation reaches 1 per μm at 3.17 eV, and at 3.48 eV all of them do, a spread of 0.30 eV. The first polarisation lies nearly perpendicular to the ab plane and the last at 8° from a, 90° apart.", "Up to 10 eV, the mean ε₂, smoothed by 0.1 eV, has peaks of 4.0 at 4.4 eV, 4.3 at 5.9 eV, 4.4 at 7.1 eV and 4.0 at 8.7 eV.", "Sunlight (AM1.5G) offers 1.1 mA/cm² above the band gap of 3.17 eV, of which a film 500 nm thick on a mirror, with no reflection at its front, absorbs 1.0. With only the radiative loss of a perfect absorber with that gap, a film's efficiency would be 2.7%.", "Spin–orbit coupling, which is left out, narrows the least direct gap by 0.16 eV, and may move the onsets by as much.", "The remaining notes are on the crystal's structure and ground state.", "The crystal's relaxation moved far from the starting structure."]}, "run_times": {"this_property": ["HSE06 single point with band energies (10 atoms, 36 k-points, bands at 6 k-points): 47 s on 16 vCPUs (Intel Xeon).", "r²SCAN+rVV10 single point with independent-particle optics (10 atoms, 48 k-points, 24-point k-mesh for the optics, 123 bands, k·p interpolation between the k-points): 1.9 min on 4 vCPUs (Intel Xeon).", "r²SCAN+rVV10 single point with independent-particle optics (10 atoms, 48 k-points, 1 k-point for the optics, 22 empty bands): 55 s on 4 vCPUs (Intel Xeon).", "Together these used 24 vCPU-minutes."]}}